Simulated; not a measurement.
{"formula": "NiRu2", "space_group": "Cmcm", "property": "Bader charges", "method": {"name": "r²SCAN, with Bader's analysis of the density", "program": "our DFT code", "known_error": "In our tests on over 100 crystals, our DFT code's and VASP's mean charges of an element differed by 0.01 e in the median, and by about 0.3 e at most, in perchlorates, where our DFT code's match a calculation with all the electrons."}, "notes": ["A Bader charge is not an oxidation state: in a salt it's usually smaller, and in an alloy it also counts how the atoms share the space.", "Our own script averages the atoms' charges, and gives any maximum of the density on a bond between two like atoms of a non-metal or metalloid to those atoms.", "Electrons between the atoms, as in an electride, count as an atom's unless the density has a maximum there."], "values": {"mean_charges_e": {"Ni": 0.0, "Ru": 0.0}, "mean_basin_volumes_Å3": {"Ni": 10.3, "Ru": 13.6}}, "structure": {"cell": {"a": 7.911, "b": 4.505, "c": 4.213}, "sites": [["Ni", "4c", 0, 0.1652, 0.25], ["Ru", "8g", 0.1617, 0.6755, 0.25]], "relaxed_in": "r²SCAN", "starting_structure": "a calculated one from the Alexandria database"}, "ground_state": {"method": "r²SCAN", "program": "our DFT code", "energy_above_hull_meV_per_atom": 68, "magnetic_order": "none"}, "run_times": {"this_property": ["Our DFT code, r²SCAN single point with Bader charges (6 atoms, 1,152 k-points): 27 s on 4 vCPUs (AMD EPYC)."]}}